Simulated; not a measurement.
{"formula": "Na3P", "space_group": "P6_3cm", "property": "refractive index and optical absorption", "method": {"name": "r²SCAN by independent particles, moved to HSE06's gap, without excitons, local fields, phonons or spin–orbit coupling", "program": "dft", "known_error": "In our tests on 54 crystals with direct gaps over 1.2 eV, it missed the refractive index measured below the gap by 3% on average, while Abbe numbers were about a quarter too high, and absorption near the edge was often only half the measured."}, "notes": ["The onsets share the error of HSE06's gap. In our tests on 150 semiconductors to which it gave 1 to 4 eV, HSE06 missed the measured gap by 0.3 eV on average, and was up to about 1 eV too narrow in ionic ones."], "caution": "Some of these results are doubtful; see the notes after them.", "values": {"refractive_index_at_long_wavelengths": 2.58, "electronic_permittivity": 6.64, "refractive_index_at_589_nm": 2.93, "refractive_index_at_589_nm_by_polarisation": {"across c": 2.85, "along c": 3.07}, "birefringence_at_long_wavelengths": 0.064, "birefringence_at_589_nm": 0.225, "abbe_number": null, "onset_of_direct_absorption_at_1_per_μm_eV": 1.12, "onset_above_band_gap_eV": 0.05, "onset_of_direct_absorption_at_10_per_μm_eV": 2.46, "direct_absorption_at_589_nm_per_μm": 7.7, "efficiency_of_an_ideal_solar_cell_0.5_μm_thick_by_direct_absorption_percent": 30.1}, "structure": {"cell": {"a": 8.546, "c": 8.766}, "sites": [["Na", "2a", 0, 0, 0], ["Na", "4b", "1/3", "2/3", 0.0542], ["Na", "6c", 0.3056, 0, 0.2046], ["Na", "6c", 0.3579, 0, 0.8662], ["P", "6c", 0.3313, 0, 0.5354]], "relaxed_in": "r²SCAN", "starting_structure": "a guess, made by putting other elements into another crystal's structure, and relaxing or resizing it with learned potentials"}, "ground_state": {"method": "r²SCAN", "program": "dft", "energy_above_hull_meV_per_atom": 0, "magnetic_order": "none"}, "notes_on_the_results": {"notes": ["Every transition is moved up by 0.11 eV, which makes the least direct gap 1.07 eV, as in HSE06. That is also its band gap.", "The transition across r²SCAN's least direct gap, at Γ, is allowed: its Kane energy 2|p|²/m is 4.03 eV, as a mean over polarisations (6.0 across c and 0.00 along c). That is summed over the 2 transitions within about 0.03 eV of the lowest.", "Some polarisation reaches 1 per μm at 1.09 eV, and at 1.30 eV all of them do, a spread of 0.21 eV. By axis, it is first reached at 1.09 eV across c and 1.30 eV along c.", "Up to 8 eV, the mean ε₂, smoothed by 0.1 eV, has peaks of 11 at 3.0 eV, 7.2 at 4.9 eV and 7.0 at 5.7 eV.", "Light of 589 nm lies above the direct gap, so the index there is the real part of a complex one, which we haven't tested and which can change fast with the wavelength. The mean index rises by 0.5256 from 656 to 486 nm, for an Abbe number of 3.7, which doesn't count, since the crystal absorbs at or near those wavelengths.", "Sunlight (AM1.5G) offers 45.0 mA/cm² above the band gap of 1.07 eV, of which a film 500 nm thick on a mirror, with no reflection at its front, absorbs 42.3. With only the radiative loss of a perfect absorber with that gap, a film's efficiency would be 30.1%.", "The remaining notes are on the crystal's structure and ground state.", "At its size, the gap in r²SCAN is typically 20 to 40% too narrow, by our tests, and can be under half the real one."]}, "run_times": {"this_property": ["HSE06 single point with band energies (24 atoms, 48 k-points, bands at 4 k-points): 67 s on 16 vCPUs (Intel Xeon).", "r²SCAN single point with independent-particle optics (24 atoms, 4×4×4 k-mesh, 199 bands, k·p interpolation between the k-points): 3.1 min on 4 vCPUs (Intel Xeon).", "r²SCAN single point with independent-particle optics (24 atoms, 4×4×4 k-mesh, 1 k-point for the optics, 35 empty bands): 60 s on 4 vCPUs (Intel Xeon).", "Together these used 34 vCPU-minutes."]}}